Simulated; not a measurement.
{"reaction": "InH2Cl → InHCl + H", "what": "Loss of H from chlorodihydridoindium as a radical, in the gas", "about": "Each species is calculated as one uncharged molecule in vacuum, in its lowest form found, whatever its form in a real solid, liquid or vapour. Molecules are chosen to fill series, and some have never been made.", "series": ["Loss of H from MH2Cl as a radical, in the gas", "Loss of X from InClX2 as a radical, in the gas", "Loss of H from InH2Z as a radical, in the gas", "Loss of H from InHₙCl₃₋ₙ as a radical, in the gas"], "method": {"program": "The DFT code, in Gaussian basis sets, with all electrons and scalar relativity (X2C).", "structures": "Shapes, conformers and spins were searched with the learned potential OrbMol-v2. The lowest few of each spin were then relaxed in PBE0-D3(BJ), which also gave the harmonic vibrations. That used x2c-TZVPPall on C and H, and the energies' basis on other atoms.", "energies": "Single points on those structures, each with a search for lower electronic states, in x2c-TZVPPall (quadruple zeta from K on) with added diffuse functions, and with no counterpoise correction. Open shells are unrestricted, and so is a singlet where that lowers it. Each species has the spin that is lowest in ωB97M-V, which is the main method. ωB97M(2) is a double hybrid.", "CCSD(T)": "On restricted Hartree–Fock orbitals, in x2c-TZVPPall, plus MP2's change on going to x2c-QZVPPall with added diffuse functions. Hf to Hg instead have cc-pwCVTZ-PP and cc-pwCVQZ-PP, with core potentials. The valence is correlated, with any shells just under it, and the rest is frozen. It isn't extrapolated to a complete basis.", "thermal_terms": "An ideal gas at 1 bar, of rigid rotors with PBE0-D3(BJ)'s unscaled harmonic vibrations. The entropy of modes under about 100 cm⁻¹ is damped by Grimme's formula. Only one conformer counts, so entropies and free energies of floppy molecules are rough. All the methods share these terms, and the spin–orbit shift.", "charges_and_bond_orders": "Intrinsic charges and spin populations come from the DFT code's own form of intrinsic atomic orbitals, and bond orders are Wiberg–Mayer indices in similar orbitals.", "spin_orbit_coupling": "Its shift is that of self-consistent two-component PBE0, in a triple-zeta basis with spin–orbit core potentials on heavy atoms. A light degenerate radical has its first-order lowering instead, and a free F, Cl or Br atom has its hydride's shift plus that lowering (an atom's from the DFT code's built-in PBE atom)."}, "check_against_measurements": "This reaction counts as unchecked, as the check had too few cases like it. On 36 measured main-group bond enthalpies (nearly all to H, halogens or alkyls, and none of them to Ga or In), ωB97M-V is off by a mean of 10 kJ/mol (3.1%), and passes the marks that were set beforehand.", "check_of_the_search": "Of 139 random reactions that were searched again, with 2.5 times the effort and other random starts, 0 of 263 species and 2 of 32 saddles came out over 4 kJ/mol lower. The largest fall in a barrier was 41 kJ/mol (13%). The reaction enthalpies moved by a mean of 0.1 kJ/mol (0.04%). That leaves out 1 whose repeat hadn't ended.", "products_less_reactants": {"enthalpy_at_298_K_kJ_per_mol": {"ωB97M-V": 293.4, "PBE0-D3(BJ)": 276.7, "r²SCAN-D4": 277.0, "ωB97M(2)": 290.9, "CCSD(T)": 290.8}, "agreement": "The 5 values agree on its sign. They span 17 kJ/mol, or 6% of ωB97M-V's.", "its_parts_kJ_per_mol": {"ωB97M-V electronic energy": 307.9, "spin–orbit shift": 0.2, "PBE0-D3(BJ) zero-point energy": -19.8, "heating to 298 K": 5.3}, "PBE0-D3(BJ)_entropy_at_298_K_J_per_mol_K": 119, "ωB97M-V_Gibbs_energy_at_1_bar_kJ_per_mol": {"298 K": 258, "500 K": 233, "700 K": 208}, "D3(BJ)_dispersion's_part_of_PBE0's_value_kJ_per_mol": 0.9}, "the_broken_bond_in_PBE0-D3(BJ)": {"ligand": "H", "distances_Å": {"In–H": 1.706}, "bond_order": 0.91, "relaxed_force_constant_N_per_m": 203, "ligand's_intrinsic_charge_e": -0.17, "ligand's_Bader_charge_e": -0.32, "electronic_energy_to_part_the_unrelaxed_fragments_kJ_per_mol": 293, "their_relaxation_afterwards_kJ_per_mol": {"the rest": -3, "the ligand": 0}}, "ceilings_on_the_rate": {"method": "A rough ceiling, as no path was searched: the equilibrium constant, times the rate at which the two products would rejoin if every collision of hard spheres 5 Å across did so, and at most kT/h. A barrier to rejoining, a change of spin or the need to line up makes the real rate lower, perhaps by powers of ten. It's the forward rate alone, in the high-pressure limit, so a small molecule at a reactor's pressure can be far slower, and a surface far faster. The rates aren't checked against measurements, and an error of 10 kJ/mol changes one 8-fold at 300 °C. The methods share their entropies, whose error can be tenfold too, and isn't in the spread.", "200 °C": {"log10_of_the_rate_per_s": {"ωB97M-V": -15.5, "PBE0-D3(BJ)": -13.7, "r²SCAN-D4": -13.7, "ωB97M(2)": -15.3, "CCSD(T)": -15.3}, "spread_across_methods_in_powers_of_ten": 1.8, "in_ωB97M-V": {"set_by": "the products' parting", "ΔH_kJ_per_mol": 295, "log10_of_the_prefactor_of_exp(−ΔH/RT)_per_s": 17.0}}, "300 °C": {"log10_of_the_rate_per_s": {"ωB97M-V": -9.9, "PBE0-D3(BJ)": -8.4, "r²SCAN-D4": -8.4, "ωB97M(2)": -9.7, "CCSD(T)": -9.7}, "spread_across_methods_in_powers_of_ten": 1.5, "in_ωB97M-V": {"set_by": "the products' parting", "ΔH_kJ_per_mol": 296, "log10_of_the_prefactor_of_exp(−ΔH/RT)_per_s": 17.1}}, "400 °C": {"log10_of_the_rate_per_s": {"ωB97M-V": -5.9, "PBE0-D3(BJ)": -4.6, "r²SCAN-D4": -4.7, "ωB97M(2)": -5.7, "CCSD(T)": -5.7}, "spread_across_methods_in_powers_of_ten": 1.3, "in_ωB97M-V": {"set_by": "the products' parting", "ΔH_kJ_per_mol": 296, "log10_of_the_prefactor_of_exp(−ΔH/RT)_per_s": 17.1}}}, "species": [{"species": "InH2Cl", "name": "chlorodihydridoindium", "formula": "H2ClIn", "spin": "singlet", "starts_relaxed": {"by the learned potential": 16, "by DFT, until clearly higher": 3}, "in_PBE0-D3(BJ)": {"bonds_to_the_centre": [{"ligand": "H", "count": 2, "distances_Å": {"In–H": 1.706}, "bond_order": 0.91, "relaxed_force_constant_N_per_m": 203, "ligand's_intrinsic_charge_e": -0.17}, {"ligand": "Cl", "count": 1, "distances_Å": {"In–Cl": 2.345}, "bond_order": 0.9, "relaxed_force_constant_N_per_m": 194, "ligand's_intrinsic_charge_e": -0.42}], "angles_degrees": {"Cl–In–H": [112], "H–In–H": [135]}, "centre's_charge_e": {"intrinsic": 0.76, "Bader": 1.26}, "dipole_moment_D": 2.86, "highest_filled_level_eV": -8.23, "orbital_gap_eV": 6.22, "zero_point_energy_kJ_per_mol": 33.5, "entropy_at_298_K_J_per_mol_K": 276, "strongest_harmonic_infrared_bands_[cm⁻¹,km/mol]": [[347, 78], [542, 96], [572, 142], [1867, 53], [1878, 217]], "atoms_Å": "In 0.000 0.000 0.000; H 0.416 -1.209 -1.130; H -0.088 1.703 -0.028; Cl -0.590 -0.892 2.087"}}, {"species": "InHCl", "name": "chlorohydridoindium", "formula": "HClIn", "spin": "doublet", "⟨S²⟩_in_ωB97M-V": 0.756, "starts_relaxed": {"by the learned potential": 8, "by DFT, until clearly higher": 3}, "in_PBE0-D3(BJ)": {"bonds_to_the_centre": [{"ligand": "H", "count": 1, "distances_Å": {"In–H": 1.773}, "bond_order": 0.88, "relaxed_force_constant_N_per_m": 141, "ligand's_intrinsic_charge_e": -0.15}, {"ligand": "Cl", "count": 1, "distances_Å": {"In–Cl": 2.366}, "bond_order": 0.95, "relaxed_force_constant_N_per_m": 177, "ligand's_intrinsic_charge_e": -0.41}], "angles_degrees": {"Cl–In–H": [115]}, "centre's_charge_e": {"intrinsic": 0.56, "Bader": 0.91}, "centre's_intrinsic_spin_population": 0.68, "dipole_moment_D": 2.84, "highest_filled_level_eV": -6.32, "orbital_gap_eV": 2.88, "zero_point_energy_kJ_per_mol": 13.7, "entropy_at_298_K_J_per_mol_K": 281, "strongest_harmonic_infrared_bands_[cm⁻¹,km/mol]": [[333, 62], [410, 38], [1548, 152]], "atoms_Å": "In 0.000 0.000 0.000; H -0.284 1.001 1.436; Cl 2.273 -0.388 -0.529"}}, {"species": "H", "name": "hydrogen atom", "formula": "H", "smiles": "[H]", "spin": "doublet", "⟨S²⟩_in_ωB97M-V": 0.75}], "run_times": ["search over shapes, conformers and spins, with the learned potential OrbMol-v2, 2 runs (3 to 4 atoms): 11 to 16 s each on 4 vCPUs (AMD EPYC).", "PBE0-D3(BJ) relaxations and vibrations, in the DFT code, 3 runs (1 to 4 atoms): 4 to 141 s each on 4 vCPUs (AMD EPYC, Intel Xeon).", "single points in four functionals, with PBE0's charges and bond orders, in the DFT code, 3 runs (1 to 4 atoms): 7 to 53 s each on 4 vCPUs (AMD EPYC, Intel Xeon).", "PBE0 single points without and with spin–orbit coupling, in the DFT code, 3 runs (1 to 4 atoms): 3 to 17 s each on 4 vCPUs (AMD EPYC).", "CCSD(T) in a triple-zeta basis, and MP2 in a quadruple-zeta one, in the DFT code, 3 runs (1 to 4 atoms): 2 to 24 s each on 4 vCPUs (AMD EPYC).", "PBE0-D3(BJ) single points of the two unrelaxed fragments, in the DFT code (3 atoms): 7 s on 4 vCPUs (AMD EPYC)."]}